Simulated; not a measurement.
{"formula": "CrVSe3", "space_group": "P2_1/m", "property": "band gap and magnetic moments under pressure", "method": {"name": "r²SCAN, from cells of slightly less and more volume with the shape and atoms relaxed, at 0 K", "program": "dft", "known_error": "In our tests of r²SCAN on nine mostly stiff crystals without moments, the gap's dE/d ln V was on average 1.0 eV from the measured one and its dE/dP 7 meV per GPa, though a soft crystal's error per GPa can be many times that, and those tests say nothing of a magnet's slopes."}, "notes": ["The remaining notes are on the crystal's structure and ground state.", "r²SCAN can choose the wrong magnetic order, or give one to a crystal that really has none."], "caution": "Some of these results are doubtful; see the notes after them.", "structure": {"cell": {"a": 6.422, "b": 3.653, "c": 8.931, "beta": 104.84}, "sites": [["Cr", "2e", 0.2342, 0.25, 0.4903], ["V", "2e", 0.3846, 0.25, 0.8588], ["Se", "2e", 0.5325, 0.25, 0.3399], ["Se", "2e", 0.7563, 0.25, 1.0027], ["Se", "2e", 0.9845, 0.25, 0.6647]], "relaxed_in": "r²SCAN", "starting_structure": "a calculated one from the Alexandria database"}, "values": {"gap_slope_with_pressure_meV_per_GPa": -13.3, "gap_slope_with_log_volume_eV": 0.77, "least_direct_gap_slope_with_log_volume_eV": -0.71, "log_moment_slope_with_log_volume": 0.41, "hydrostatic_bulk_modulus_GPa": 58.4}, "ground_state": {"method": "r²SCAN", "program": "dft", "energy_above_hull_meV_per_atom": 17, "band_gap_eV": 0.43, "magnetic_order": "antiferromagnetic"}, "notes_on_the_results": {"notes": ["With 2% less and more volume (steps of 0.02 in ln V), and the shape and atoms relaxed, in the same magnetic order, the pressure changes by +1.23 and −1.11 GPa, which is a bulk modulus of 58.4 GPa. Each 1% of volume changes a by 0.37%, b by 0.23% and c by 0.44%, and the angles too.", "The r²SCAN gap changes by −17 meV when squeezed and by +14 meV when stretched, so dE/d ln V is 0.77 eV and dE/dP is −13.3 meV per GPa.", "The least direct gap changes by +12 meV when squeezed and by −17 meV when stretched, so its dE/d ln V is −0.71 eV and its dE/dP is 12.2 meV per GPa.", "The integral of the spin density's size, which is 1.17 μB per atom, changes by −0.83% when squeezed and by +0.82% when stretched, so d ln m/d ln V is 0.41.", "A slope of under 1 eV in the volume is within the method's error, so even its sign is unsure.", "The remaining notes are on the crystal's structure and ground state.", "Without a U, the gap in r²SCAN of a compound with moments on an open d shell can be several times too narrow."]}, "run_times": {"this_property": ["r²SCAN relaxation in a fixed cell, 7 runs (20 atoms, 84 k-points, spin-polarised): from 52 s (1 step) to 3.8 min (5 steps) on 16 vCPUs, summing to 12 min.", "r²SCAN single point with band energies, 3 runs (20 atoms, 84 k-points, bands at 35 k-points, spin-polarised): 25 to 66 s each on 16 vCPUs, summing to 2.5 min.", "Together these used 3.9 vCPU-hours."]}}